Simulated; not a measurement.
{"formula": "Fe7GaN2", "space_group": "Fm-3m", "property": "orbital make-up of the electronic states", "method": {"name": "r²SCAN, with Löwdin's projections of the states", "program": "our DFT code", "known_error": "In our tests on 61 crystals, our DFT code and VASP agreed within 0.05 eV on a centre and 1 point on a share nine times in ten, but another choice of orbitals often changes a share by 10 to 60% of itself, and typically moves a centre by 0.1 eV, or by 0.3 for an early metal's d and 0.7 for a metal's p."}, "notes": ["Our DFT code projects the states on free atoms' orbitals, made orthogonal by Löwdin's method, and our own script averages over energy, so counts and shares are approximate.", "A shell's centre is the mean energy of the middle 80% of its filled states, over all its element's atoms, and its marks are the means around their 10% and 90% points. Its count includes its share of the bonds, so a formally empty shell has one too.", "What a shell has below the lowest energy that is counted, as in the 2s bands of N, O and F, is left out, so its count can be short.", "Energies are from the Fermi level, and states are counted down to −12 eV, or −17 for Ga 4s. A shell may have gaps between its marks, so its centre is a mean and needn't be a level. Weight in a distant band can pull a mark far out, and the centre too.", "Densities of states are of both spins, and are converged to about 5%, except beside narrow peaks and in dips. Those at the Fermi level are averaged over about 0.1 eV, so beside a steep edge they take in its tail.", "The rest of the states lies in shells that aren't named, such as most elements' outer s, or in no orbital, as between the atoms. Most metals' empty p shells aren't projected on, so their neighbours' counts and shares take in part of that weight.", "The remaining notes are on the crystal's structure and ground state.", "r²SCAN can give a metal moments that are too large, or that the real one lacks, and can choose the wrong order."], "values": {"filled_shells": {"Fe 3d": {"electrons_per_atom": 6.7, "centre_eV": -2.95, "lower_mark_eV": -5.6, "upper_mark_eV": -0.9}, "Ga 4s": {"electrons_per_atom": 1.3, "centre_eV": -7.95, "lower_mark_eV": -9.3, "upper_mark_eV": -3.6}, "Ga 4p": {"electrons_per_atom": 2.7, "centre_eV": -3.9, "lower_mark_eV": -6.8, "upper_mark_eV": -1.5}, "N 2p": {"electrons_per_atom": 4.3, "centre_eV": -6.99, "lower_mark_eV": -8.8, "upper_mark_eV": -3.2}}, "states_at_the_fermi_level_per_eV_per_atom": 0.62, "mean_states_per_eV_per_atom_in_ranges_from_the_fermi_level": {"−1.5 to 0 eV": 0.71, "−0.3 to 0 eV": 0.68, "0 to 0.3 eV": 0.61, "0 to 1.5 eV": 0.71}, "shares_at_the_fermi_level_percent": {"Fe 3d": 88, "N 2p": 3, "Ga 4s": 1, "Ga 4p": 1, "the rest": 7}, "states_at_the_fermi_level_per_eV_per_atom_of_its_element": {"Fe 3d": 0.78, "Ga 4s": 0.089, "Ga 4p": 0.074, "N 2p": 0.086}}, "structure": {"cell": {"a": 7.591}, "sites": [["Fe", "4a", 0, 0, 0], ["Fe", "24d", 0, 0.25, 0.25], ["Ga", "4b", 0.5, 0.5, 0.5], ["N", "8c", 0.25, 0.25, 0.25]], "relaxed_in": "r²SCAN", "starting_structure": "a calculated one from the Materials Project"}, "ground_state": {"method": "r²SCAN", "program": "our DFT code", "energy_above_hull_meV_per_atom": 123, "magnetic_order": "ferromagnetic"}, "notes_on_the_results": {"notes": ["Within 1.5 eV of the Fermi level the density of states, per eV and atom and averaged over about 0.1 eV, is highest (1.24) at −1.25 eV. It stays above half of that from −1.63 to −1.12 eV, which reaches beyond those 1.5 eV. Within 1.5 eV of the Fermi level it is lowest (0.42) at −1.00 eV."]}, "run_times": {"this_property": ["Our DFT code, r²SCAN single point with density of states (10 atoms, 8×8×8 k-mesh, 15×15×15 k-mesh for the density of states, spin-polarised): 25 s on 16 vCPUs (AMD EPYC)."]}}